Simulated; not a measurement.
{"subject": "A step of wet etching: the Si–O bond of Si(OSiH₃)(OH)₂–OSiH₃, attacked in water by water, with 3 further water molecules", "context": "The cluster is a free molecule that stands for one site of SiO₂, with no lattice to hold it. The etchant is met in rinses and every aqueous bath. Clusters and etchants are crossed systematically, so this needn't be a workable etch, and one step's rate isn't a film's etch rate.", "cluster_smiles": "O[Si:1](O)(O[SiH3])[O:2][SiH3]", "etchant_smiles": "[OH2:3]", "numbered_atoms": "1 is the centre, 2 leaves it, and 3 or an atom like it attacks. Protons on N, O, S and halogens are free to move, so the names are of the starting forms.", "total_charge": 0, "method": {"search": "A learned potential (OrbMol-v2), with a correction for the solvent that we fitted to DFT, searched at random for the complexes, intermediates and saddles, with protons passing directly or by way of the other molecules. It kept only paths on which the named etchant breaks the named bond, though a water may bind the centre too, and which leave the cluster's other bonds whole. So an attack by another of the molecules, on another bond or on a capping group may be faster. Most of that search ran on a quicker network that we taught to copy the potential, which then refined the lowest. All structures are closed shells, so no path by way of radicals, or of the solid's own electrons and holes, was searched.", "structures_and_vibrations": "B3LYP-D4 in PySCF, in a C-PCM continuum of water with SMD's radii (but at least 2 Å for metals), then converged the lowest candidates, followed each saddle downhill to both its ends by relaxations in short steps, and gave the vibrations, by differences of its forces. Its basis is def2-SVP on H to F, and def2-TZVP on heavier atoms without the main groups' f functions, with diffuse functions on N, chalcogens and halogens. Every structure, vibration and energy here is from DFT or beyond. ", "energies": "Final energies are single points by PySCF, in the def2-TZVPD basis with density fitting, in SMD's continuum of water at 25 °C, with SMD18's radii for Br and I and at least 2 Å for each metal. Elements past Kr have def2's scalar-relativistic core potentials, and there is no other relativity, no spin–orbit coupling and no counterpoise correction. The second continuum is C-PCM, with 1.2 times the van der Waals radii (1.32 Å for H, and at least 2.4 Å for metals) and no surface tensions. The values in a vacuum are on the same structures. There most ions with two or more negative charges don't bind their last electrons, which only the basis holds in. CCSD(T) is a composite estimate of its basis limit in a vacuum, with ωB97M-V's solvation energy added: Hartree–Fock in quadruple zeta, MP2's correlation extrapolated from triple and quadruple zeta (both by PySCF), and Psi4's DLPNO-CCSD(T) less its local MP2 in triple zeta, with its normal cut-offs, but for a tight one on pairs and looser ones on triples. The bases are jun-cc-pV(n+d)Z for H, B to F and Al to Cl, cc-pwCVnZ for the d block, and aug-cc-pwCVnZ less its highest diffuse shell for the heavier p block, with core potentials from Cu on. The d block's outer cores and the heavier p block's d shells are correlated, and other cores are frozen. On 14 small reactions of ours, the local approximation was 0.014 eV (0.6% of their mean size) from canonical CCSD(T) on average, and at most 0.04 eV (3%), and bound every complex a little too weakly.", "charges_and_bond_orders": "Charges, Wiberg's bond orders (both in intrinsic atomic orbitals) and frontier levels are ωB97M-V's in SMD. Atoms are numbered by their lines in that point's own structure, and angles are in degrees.", "free_energies": "A free energy adds to each method's energy the zero-point and thermal terms of a rigid rotor and harmonic oscillator, with Grimme's free-rotor entropy for soft modes, at 1 mol/L. Each state is the lowest arrangement that was found for it, with no symmetry number or entropy of conformers, so values are for one bond. Changes of conformer and of hydrogen bonds, the moves of protons away from an intermediate's centre or within the reactants' and products' complexes, and a metal's uptake of water are all taken to be fast.", "barriers_and_rates": "The barrier is the largest rise in free energy along the path, from the separate reactants, their complex, or any intermediate that is reached before that rise's top. B3LYP-D4, with estimated thermal terms, judges which minima off the path are so reached. But where such a minimum seemed deep enough to raise the barrier, and its way in lay within about 30 kJ/mol of that top, ωB97M-V at 25 °C settles it for all methods. Every method's barrier is along the path that is lowest by ωB97M-V, which needn't be its own lowest. Rates are Eyring's, with no tunnelling or recrossing. The continuum is that of pure water at 25 °C at every temperature, which is a rough stand-in for a hot or concentrated bath, and its own entropy is counted in the energy. Bringing molecules together costs a gas's entropy here, so a barrier from the separate reactants probably grows too fast with temperature, by roughly 15 kJ/mol in 100 K, and these rates give no reliable activation energy."}, "known_errors": "These calculations missed their check against measurements, in every method. On 31 measured rates of molecules in water, ωB97M-V's barriers are 13 kJ/mol (17%) off on average, which is over a hundredfold in rate. It orders 49 of 53 clearly different pairs of molecules' rates rightly, but its differences are about as far off as the measured ones are large. Against 19 etch rates of Si, Ge and their compounds, each taken as one site's barrier, it's 27 kJ/mol (30%) off, and orders only 16 of 21 clear pairs rightly, so it doesn't predict selectivities. Its 22 activation energies are 30 kJ/mol (51%) too low on average. No molecule tested an oxidation, fluoride's attack on Si, or any bond of Si or Ge but Si–O, and nothing tested HfO₂, ZrO₂, a low-k film or any III–V compound but AlN. For Si–O bonds, ωB97M-V's barriers are 13 kJ/mol (19%) too high on average for four methylsiloxanes with H₃O⁺ and OH⁻, but 30 (30%) too low against six etch rates of silica. In our own tests, three new searches in place of the one, with an earlier and less thorough way of following them up, moved 102 barriers by 4 kJ/mol (6%) on average, 13 of them by over 10, and by at most 26. Converging and vibrating the structures again in a triple-zeta basis on every atom moved 21 smaller cases' barriers by 1.2 kJ/mol (1.4%) on average, and by at most 4. The forces leave out the grid's response. Adding it, on a finer grid, moved 34 structures' free energies by 0.3 kJ/mol on average (0.4% of a typical barrier), and by at most 3.", "separate_reactants": {"about": "The zero of every level is the cluster alone at 1 mol/L, and the etchant together with its waters at 13.8 mol/L, which is pure water's 55.3 shared among such clusters, each in the continuum.", "cluster": {"centre": "Si2", "centre's_charge": 1.96, "centre's_neighbours": [{"atoms": "Si2–O6", "group": "O(Si), which leaves", "length_ang": 1.619, "bond_order": 0.73, "charge": -1.02, "hydrogen_bonds_accepted": 0}, {"atoms": "Si2–O1", "group": "OH", "length_ang": 1.633, "bond_order": 0.76, "charge": -0.91, "hydrogen_bonds_accepted": 0, "angle_from_the_leaving_atom": 105}, {"atoms": "Si2–O3", "group": "OH", "length_ang": 1.636, "bond_order": 0.75, "charge": -0.91, "hydrogen_bonds_accepted": 0, "angle_from_the_leaving_atom": 112}, {"atoms": "Si2–O4", "group": "O(Si)", "length_ang": 1.619, "bond_order": 0.72, "charge": -1.02, "hydrogen_bonds_accepted": 0, "angle_from_the_leaving_atom": 111}], "highest_filled_eV": -11.099, "lowest_empty_eV": 0.637, "imaginary_modes_counted_as_real_per_cm": ["16i"]}, "etchant_with_its_waters": {"molecules": "4 H₂O", "highest_filled_eV": -11.552}}, "mechanism": "associative: the centre takes a new group, and the bond breaks afterwards", "lowest_path_found": [{"point": "the reactants' complex", "molecules": "Si₃H₈O₄ + 4 H₂O", "free_energy_at_25_C_kJ_per_mol": {"ωB97M-V": 11.8, "PBE0-D3(BJ)": 7.1, "r²SCAN-D4": 6.0, "LC-ωPBE-D3(BJ)": 11.7, "CCSD(T)": 15.2, "ωB97M-V in C-PCM": 13.6}, "energy_without_thermal_terms_by_ωB97M-V_kJ_per_mol": -41.8, "centre": "Si2", "centre's_charge": 1.94, "centre's_neighbours": [{"atoms": "Si2–O6", "group": "O(Si), which leaves", "length_ang": 1.617, "bond_order": 0.74, "charge": -1.01, "hydrogen_bonds_accepted": 0}, {"atoms": "Si2–O1", "group": "OH", "length_ang": 1.638, "bond_order": 0.74, "charge": -0.91, "hydrogen_bonds_accepted": 1, "angle_from_the_leaving_atom": 107}, {"atoms": "Si2–O3", "group": "OH", "length_ang": 1.638, "bond_order": 0.74, "charge": -0.91, "hydrogen_bonds_accepted": 1, "angle_from_the_leaving_atom": 111}, {"atoms": "Si2–O4", "group": "O(Si)", "length_ang": 1.618, "bond_order": 0.74, "charge": -1.01, "hydrogen_bonds_accepted": 0, "angle_from_the_leaving_atom": 109}], "imaginary_modes_counted_as_real_per_cm": ["6i"]}, {"point": "saddle 1", "what": "Between the two ends of its descents, Si2–O8 forms.", "unstable_mode_per_cm": "126i", "that_mode_mostly_changes": ["Si2–O8"], "free_energy_at_25_C_kJ_per_mol": {"ωB97M-V": 49.5, "PBE0-D3(BJ)": 54.1, "r²SCAN-D4": 49.2, "LC-ωPBE-D3(BJ)": 53.0, "CCSD(T)": 56.2, "ωB97M-V in C-PCM": 51.3}, "energy_without_thermal_terms_by_ωB97M-V_kJ_per_mol": -4.3, "note": "By ωB97M-V, with the thermal terms, it lies under a neighbouring minimum, and so is no barrier from that side.", "centre": "Si2", "centre's_charge": 1.9, "centre's_neighbours": [{"atoms": "Si2–O6", "group": "O(Si), which leaves", "length_ang": 1.639, "bond_order": 0.69, "charge": -1.02, "hydrogen_bonds_accepted": 0}, {"atoms": "Si2–O1", "group": "OH", "length_ang": 1.664, "bond_order": 0.7, "charge": -0.88, "hydrogen_bonds_accepted": 1, "angle_from_the_leaving_atom": 115}, {"atoms": "Si2–O3", "group": "OH", "length_ang": 1.646, "bond_order": 0.75, "charge": -0.9, "hydrogen_bonds_accepted": 0, "angle_from_the_leaving_atom": 117}, {"atoms": "Si2–O4", "group": "O(Si)", "length_ang": 1.674, "bond_order": 0.64, "charge": -1.03, "hydrogen_bonds_accepted": 0, "angle_from_the_leaving_atom": 101}, {"atoms": "Si2–O8", "group": "OH₂", "length_ang": 2.266, "bond_order": 0.22, "charge": -0.75, "hydrogen_bonds_accepted": 0, "angle_from_the_leaving_atom": 80}]}, {"point": "intermediate 1", "what": "an adduct", "molecules": "Si₃H₁₀O₅ + 3 H₂O", "free_energy_at_25_C_kJ_per_mol": {"ωB97M-V": 52.4, "PBE0-D3(BJ)": 56.0, "r²SCAN-D4": 48.6, "LC-ωPBE-D3(BJ)": 56.2, "CCSD(T)": 58.4, "ωB97M-V in C-PCM": 54.0}, "energy_without_thermal_terms_by_ωB97M-V_kJ_per_mol": -12.7, "centre": "Si2", "centre's_charge": 1.88, "centre's_neighbours": [{"atoms": "Si2–O6", "group": "O(Si), which leaves", "length_ang": 1.711, "bond_order": 0.59, "charge": -1.03, "hydrogen_bonds_accepted": 0}, {"atoms": "Si2–O1", "group": "OH", "length_ang": 1.678, "bond_order": 0.68, "charge": -0.88, "hydrogen_bonds_accepted": 1, "angle_from_the_leaving_atom": 95}, {"atoms": "Si2–O3", "group": "OH", "length_ang": 1.664, "bond_order": 0.72, "charge": -0.9, "hydrogen_bonds_accepted": 0, "angle_from_the_leaving_atom": 94}, {"atoms": "Si2–O4", "group": "O(Si)", "length_ang": 1.659, "bond_order": 0.67, "charge": -1.03, "hydrogen_bonds_accepted": 0, "angle_from_the_leaving_atom": 96}, {"atoms": "Si2–O8", "group": "OH₂", "length_ang": 1.971, "bond_order": 0.36, "charge": -0.71, "hydrogen_bonds_accepted": 0, "angle_from_the_leaving_atom": 180}]}, {"point": "saddle 2", "what": "Between the two ends of its descents, H21 moves from O8 to O9 and H23 moves from O9 to O10.", "unstable_mode_per_cm": "642i", "that_mode_mostly_changes": ["O10–H23", "O9–H23"], "free_energy_at_25_C_kJ_per_mol": {"ωB97M-V": 85.8, "PBE0-D3(BJ)": 79.1, "r²SCAN-D4": 68.7, "LC-ωPBE-D3(BJ)": 83.4, "CCSD(T)": 98.8, "ωB97M-V in C-PCM": 91.4}, "energy_without_thermal_terms_by_ωB97M-V_kJ_per_mol": 21.3, "note": "By ωB97M-V, with the thermal terms, it lies under a neighbouring minimum, and so is no barrier from that side.", "centre": "Si2", "centre's_charge": 1.86, "centre's_neighbours": [{"atoms": "Si2–O6", "group": "O(Si), which leaves", "length_ang": 1.754, "bond_order": 0.55, "charge": -1.03, "hydrogen_bonds_accepted": 0}, {"atoms": "Si2–O1", "group": "OH", "length_ang": 1.703, "bond_order": 0.65, "charge": -0.88, "hydrogen_bonds_accepted": 1, "angle_from_the_leaving_atom": 91}, {"atoms": "Si2–O3", "group": "OH", "length_ang": 1.697, "bond_order": 0.66, "charge": -0.88, "hydrogen_bonds_accepted": 1, "angle_from_the_leaving_atom": 90}, {"atoms": "Si2–O4", "group": "O(Si)", "length_ang": 1.679, "bond_order": 0.67, "charge": -1.02, "hydrogen_bonds_accepted": 0, "angle_from_the_leaving_atom": 92}, {"atoms": "Si2–O8", "group": "OH", "length_ang": 1.794, "bond_order": 0.53, "charge": -0.87, "hydrogen_bonds_accepted": 1, "angle_from_the_leaving_atom": 178}], "other_changing_bonds": [{"atoms": "O8–H21", "length_ang": 1.483, "bond_order": 0.22}, {"atoms": "O9–H21", "length_ang": 1.046, "bond_order": 0.62}, {"atoms": "O9–H23", "length_ang": 1.195, "bond_order": 0.44}, {"atoms": "O10–H23", "length_ang": 1.229, "bond_order": 0.4}]}, {"point": "intermediate 2", "what": "an adduct", "molecules": "Si₃H₉O₅⁻ + H₃O⁺ + 2 H₂O", "free_energy_at_25_C_kJ_per_mol": {"ωB97M-V": 90.3, "PBE0-D3(BJ)": 86.1, "r²SCAN-D4": 77.9, "LC-ωPBE-D3(BJ)": 89.9, "CCSD(T)": 99.4, "ωB97M-V in C-PCM": 96.2}, "energy_without_thermal_terms_by_ωB97M-V_kJ_per_mol": 18.5, "centre": "Si2", "centre's_charge": 1.86, "centre's_neighbours": [{"atoms": "Si2–O6", "group": "O(Si), which leaves", "length_ang": 1.807, "bond_order": 0.48, "charge": -0.97, "hydrogen_bonds_accepted": 1}, {"atoms": "Si2–O1", "group": "OH", "length_ang": 1.753, "bond_order": 0.6, "charge": -0.94, "hydrogen_bonds_accepted": 0, "angle_from_the_leaving_atom": 177}, {"atoms": "Si2–O3", "group": "OH", "length_ang": 1.698, "bond_order": 0.66, "charge": -0.87, "hydrogen_bonds_accepted": 1, "angle_from_the_leaving_atom": 88}, {"atoms": "Si2–O4", "group": "O(Si)", "length_ang": 1.676, "bond_order": 0.64, "charge": -1.01, "hydrogen_bonds_accepted": 0, "angle_from_the_leaving_atom": 87}, {"atoms": "Si2–O11", "group": "OH", "length_ang": 1.699, "bond_order": 0.66, "charge": -0.87, "hydrogen_bonds_accepted": 1, "angle_from_the_leaving_atom": 88}]}, {"point": "saddle 3", "what": "Between the two ends of its descents, H24 moves from O10 to O6.", "unstable_mode_per_cm": "607i", "that_mode_mostly_changes": ["O6–H24", "O10–H24"], "free_energy_at_25_C_kJ_per_mol": {"ωB97M-V": 78.4, "PBE0-D3(BJ)": 75.9, "r²SCAN-D4": 66.1, "LC-ωPBE-D3(BJ)": 78.2, "CCSD(T)": 88.4, "ωB97M-V in C-PCM": 81.4}, "energy_without_thermal_terms_by_ωB97M-V_kJ_per_mol": 16.4, "note": "By ωB97M-V, with the thermal terms, it lies under a neighbouring minimum, and so is no barrier from that side.", "centre": "Si2", "centre's_charge": 1.86, "centre's_neighbours": [{"atoms": "Si2–O6", "group": "O(Si), which leaves", "length_ang": 1.884, "bond_order": 0.41, "charge": -0.91, "hydrogen_bonds_accepted": 1}, {"atoms": "Si2–O1", "group": "OH", "length_ang": 1.687, "bond_order": 0.67, "charge": -0.88, "hydrogen_bonds_accepted": 1, "angle_from_the_leaving_atom": 88}, {"atoms": "Si2–O3", "group": "OH", "length_ang": 1.67, "bond_order": 0.7, "charge": -0.9, "hydrogen_bonds_accepted": 0, "angle_from_the_leaving_atom": 85}, {"atoms": "Si2–O4", "group": "O(Si)", "length_ang": 1.725, "bond_order": 0.59, "charge": -1.04, "hydrogen_bonds_accepted": 0, "angle_from_the_leaving_atom": 179}, {"atoms": "Si2–O9", "group": "OH", "length_ang": 1.685, "bond_order": 0.67, "charge": -0.88, "hydrogen_bonds_accepted": 1, "angle_from_the_leaving_atom": 86}], "other_changing_bonds": [{"atoms": "O6–H24", "length_ang": 1.211, "bond_order": 0.41}, {"atoms": "O10–H24", "length_ang": 1.21, "bond_order": 0.42}]}, {"point": "intermediate 3", "what": "an adduct", "molecules": "Si₃H₁₀O₅ + 3 H₂O", "free_energy_at_25_C_kJ_per_mol": {"ωB97M-V": 78.9, "PBE0-D3(BJ)": 79.5, "r²SCAN-D4": 74.2, "LC-ωPBE-D3(BJ)": 80.3, "CCSD(T)": 85.6, "ωB97M-V in C-PCM": 80.0}, "energy_without_thermal_terms_by_ωB97M-V_kJ_per_mol": 13.1, "centre": "Si2", "centre's_charge": 1.88, "centre's_neighbours": [{"atoms": "Si2–O6", "group": "OH(Si), which leaves", "length_ang": 1.942, "bond_order": 0.36, "charge": -0.84, "hydrogen_bonds_accepted": 0}, {"atoms": "Si2–O1", "group": "OH", "length_ang": 1.717, "bond_order": 0.64, "charge": -0.93, "hydrogen_bonds_accepted": 0, "angle_from_the_leaving_atom": 176}, {"atoms": "Si2–O3", "group": "OH", "length_ang": 1.678, "bond_order": 0.69, "charge": -0.87, "hydrogen_bonds_accepted": 1, "angle_from_the_leaving_atom": 85}, {"atoms": "Si2–O4", "group": "O(Si)", "length_ang": 1.659, "bond_order": 0.65, "charge": -1.01, "hydrogen_bonds_accepted": 0, "angle_from_the_leaving_atom": 83}, {"atoms": "Si2–O11", "group": "OH", "length_ang": 1.678, "bond_order": 0.69, "charge": -0.88, "hydrogen_bonds_accepted": 1, "angle_from_the_leaving_atom": 85}]}, {"point": "saddle 4", "what": "Between the two ends of its descents, Si2–O6 breaks.", "unstable_mode_per_cm": "142i", "that_mode_mostly_changes": ["Si2–O6"], "free_energy_at_25_C_kJ_per_mol": {"ωB97M-V": 76.5, "PBE0-D3(BJ)": 80.1, "r²SCAN-D4": 74.9, "LC-ωPBE-D3(BJ)": 81.3, "CCSD(T)": 83.4, "ωB97M-V in C-PCM": 77.4}, "energy_without_thermal_terms_by_ωB97M-V_kJ_per_mol": 16.7, "note": "By ωB97M-V, with the thermal terms, it lies under a neighbouring minimum, and so is no barrier from that side.", "centre": "Si2", "centre's_charge": 1.91, "centre's_neighbours": [{"atoms": "Si2–O6", "group": "OH(Si), which leaves", "length_ang": 2.278, "bond_order": 0.2, "charge": -0.87, "hydrogen_bonds_accepted": 0}, {"atoms": "Si2–O1", "group": "OH", "length_ang": 1.68, "bond_order": 0.69, "charge": -0.93, "hydrogen_bonds_accepted": 0, "angle_from_the_leaving_atom": 176}, {"atoms": "Si2–O3", "group": "OH", "length_ang": 1.658, "bond_order": 0.71, "charge": -0.87, "hydrogen_bonds_accepted": 1, "angle_from_the_leaving_atom": 80}, {"atoms": "Si2–O4", "group": "O(Si)", "length_ang": 1.635, "bond_order": 0.69, "charge": -1.01, "hydrogen_bonds_accepted": 0, "angle_from_the_leaving_atom": 78}, {"atoms": "Si2–O11", "group": "OH", "length_ang": 1.659, "bond_order": 0.71, "charge": -0.87, "hydrogen_bonds_accepted": 1, "angle_from_the_leaving_atom": 80}]}, {"point": "the products' complex", "molecules": "Si₂H₆O₄ + SiH₄O + 3 H₂O", "free_energy_at_25_C_kJ_per_mol": {"ωB97M-V": 25.9, "PBE0-D3(BJ)": 20.4, "r²SCAN-D4": 18.4, "LC-ωPBE-D3(BJ)": 26.9, "CCSD(T)": 30.6, "ωB97M-V in C-PCM": 27.2}, "energy_without_thermal_terms_by_ωB97M-V_kJ_per_mol": -26.8, "centre": "Si2", "centre's_charge": 1.94, "centre's_neighbours": [{"atoms": "Si2–O6", "group": "OH(Si), which leaves", "length_ang": 3.547, "bond_order": 0, "charge": -0.9, "hydrogen_bonds_accepted": 1}, {"atoms": "Si2–O1", "group": "OH", "length_ang": 1.626, "bond_order": 0.78, "charge": -0.94, "hydrogen_bonds_accepted": 0}, {"atoms": "Si2–O3", "group": "OH", "length_ang": 1.635, "bond_order": 0.75, "charge": -0.91, "hydrogen_bonds_accepted": 0}, {"atoms": "Si2–O4", "group": "O(Si)", "length_ang": 1.624, "bond_order": 0.72, "charge": -1.02, "hydrogen_bonds_accepted": 0}, {"atoms": "Si2–O10", "group": "OH", "length_ang": 1.641, "bond_order": 0.73, "charge": -0.91, "hydrogen_bonds_accepted": 1}]}], "barrier": {"at_25_C_kJ_per_mol": {"ωB97M-V": 90.3, "PBE0-D3(BJ)": 86.1, "r²SCAN-D4": 77.9, "LC-ωPBE-D3(BJ)": 89.9, "CCSD(T)": 99.4, "ωB97M-V in C-PCM": 96.2}, "range_over_the_methods_kJ_per_mol": 21.5, "that_range_as_percent_of_ωB97M-V's_barrier": 24, "by_ωB97M-V_it_runs": "from the separate reactants to intermediate 2", "its_parts_by_ωB97M-V_kJ_per_mol": {"energy_in_a_vacuum": 16.3, "the_continuum": 2.2, "zero_point_energy": 16.0, "thermal_enthalpy": -7.2, "minus_T_times_entropy": 63.0}, "the_same_rise_by_the_structures'_B3LYP-D4_kJ_per_mol": 93.7}, "rates": [{"celsius": 25, "barrier_by_ωB97M-V_kJ_per_mol": 90.3, "log10_of_the_rate_per_second_in_pure_water": {"ωB97M-V": -3.0, "PBE0-D3(BJ)": -2.3, "r²SCAN-D4": -0.9, "LC-ωPBE-D3(BJ)": -2.9, "CCSD(T)": -4.6, "ωB97M-V in C-PCM": -4.1}}, {"celsius": 80, "barrier_by_ωB97M-V_kJ_per_mol": 101.6, "log10_of_the_rate_per_second_in_pure_water": {"ωB97M-V": -2.2, "PBE0-D3(BJ)": -1.5, "r²SCAN-D4": -0.3, "LC-ωPBE-D3(BJ)": -2.1, "CCSD(T)": -3.5, "ωB97M-V in C-PCM": -3.0}}, {"celsius": 160, "barrier_by_ωB97M-V_kJ_per_mol": 118.0, "log10_of_the_rate_per_second_in_pure_water": {"ωB97M-V": -1.3, "PBE0-D3(BJ)": -0.8, "r²SCAN-D4": 0.2, "LC-ωPBE-D3(BJ)": -1.2, "CCSD(T)": -2.4, "ωB97M-V in C-PCM": -2.0}}], "another_path": {"mechanism": "associative: the centre takes a new group, and the bond breaks afterwards", "points": ["the reactants' complex", {"point": "saddle 5", "what": "Between the two ends of its descents, Si2–O9 forms, H22 moves from O9 to O11 and H27 moves from O11 to O10.", "unstable_mode_per_cm": "620i", "that_mode_mostly_changes": ["O10–H27", "O11–H27"], "free_energy_at_25_C_kJ_per_mol": {"ωB97M-V": 93.7, "PBE0-D3(BJ)": 87.9, "r²SCAN-D4": 77.2, "LC-ωPBE-D3(BJ)": 91.2, "CCSD(T)": 107.1}, "energy_without_thermal_terms_by_ωB97M-V_kJ_per_mol": 29.2, "centre": "Si2", "centre's_charge": 1.85, "centre's_neighbours": [{"atoms": "Si2–O6", "group": "O(Si), which leaves", "length_ang": 1.698, "bond_order": 0.6, "charge": -1.01, "hydrogen_bonds_accepted": 1}, {"atoms": "Si2–O1", "group": "OH", "length_ang": 1.703, "bond_order": 0.66, "charge": -0.88, "hydrogen_bonds_accepted": 1, "angle_from_the_leaving_atom": 119}, {"atoms": "Si2–O3", "group": "OH", "length_ang": 1.681, "bond_order": 0.71, "charge": -0.91, "hydrogen_bonds_accepted": 0, "angle_from_the_leaving_atom": 119}, {"atoms": "Si2–O4", "group": "O(Si)", "length_ang": 1.745, "bond_order": 0.57, "charge": -1.04, "hydrogen_bonds_accepted": 0, "angle_from_the_leaving_atom": 92}, {"atoms": "Si2–O9", "group": "OH", "length_ang": 1.81, "bond_order": 0.51, "charge": -0.86, "hydrogen_bonds_accepted": 1, "angle_from_the_leaving_atom": 88}], "other_changing_bonds": [{"atoms": "O9–H22", "length_ang": 1.499, "bond_order": 0.21}, {"atoms": "O10–H27", "length_ang": 1.229, "bond_order": 0.4}, {"atoms": "O11–H22", "length_ang": 1.043, "bond_order": 0.63}, {"atoms": "O11–H27", "length_ang": 1.194, "bond_order": 0.44}]}, "intermediate 2", "saddle 3", "intermediate 3", "saddle 4", "the products' complex"], "barrier_at_25_C_kJ_per_mol": {"ωB97M-V": 93.7, "PBE0-D3(BJ)": 87.9, "r²SCAN-D4": 77.9, "LC-ωPBE-D3(BJ)": 91.2, "CCSD(T)": 107.1}}, "net_reaction": {"about": "That bond's reaction with the neutral reagent, between separate molecules in the continuum with no explicit water, each at 1 mol/L but for water, which is pure. Against eight measured equilibria, ωB97M-V's net reactions are 28 kJ/mol (109%) too favourable for the four in which HF replaces a borate's OH, and 6 (47%) off on average for the rest.", "smiles": "O + O[Si](O)(O[SiH3])O[SiH3] >> O[SiH3] + O[Si](O)(O)O[SiH3]", "free_energy_at_25_C_kJ_per_mol": {"ωB97M-V": 6.2, "PBE0-D3(BJ)": 7.0, "r²SCAN-D4": 5.2, "LC-ωPBE-D3(BJ)": 8.9, "CCSD(T)": 8.4, "ωB97M-V in C-PCM": 6.6}, "energy_without_thermal_terms_by_ωB97M-V_kJ_per_mol": 19.2}, "other_saddles_or_held_points": {"about": "These are the structures' own B3LYP-D4 energies, with no thermal terms, above the reactants' complex. None is on the paths above.", "list": [{"between": ["the products' complex", "intermediate 2"], "is_a_saddle": true, "energy_kJ_per_mol": 89.2, "changing_bonds_ang": ["O–H 1.59", "O–H 1.22", "O–H 1.20"]}, {"between": ["the products' complex", "intermediate 1"], "is_a_saddle": true, "energy_kJ_per_mol": 91.5, "changing_bonds_ang": ["O–H 1.55", "O–H 1.56", "O–H 1.02", "O–H 1.21", "O–H 1.21", "O–H 1.02"]}, {"between": ["intermediate 3", "intermediate 1"], "is_a_saddle": true, "energy_kJ_per_mol": 94.7, "changing_bonds_ang": ["O–H 1.55", "O–H 1.56", "O–H 1.02", "O–H 1.22", "O–H 1.20", "O–H 1.02"]}]}, "starts_in_the_search": 10482, "series": ["Si–OSiH₃, with OH or OSiH₃ on the centre, in which what changes is the number of OSiH₃ groups on the centre", "Si(OSiH₃)–OSiH₃, with OH or F on the centre, in which what changes is the number of F groups on the centre", "Si(OSiH₃)(OH)₂–OSiH₃ with each etchant"], "structures_ang": {"the separate cluster": ["O -2.441 0.734 0.450", "Si -0.810 0.674 0.385", "O -0.113 2.071 0.872", "O -0.294 0.429 -1.129", "Si 0.935 0.482 -2.228", "O -0.396 -0.566 1.340", "Si 0.429 -1.984 1.510", "H -2.897 1.464 0.005", "H -0.295 2.407 1.763", "H 0.892 1.777 -2.947", "H 2.237 0.339 -1.533", "H 0.745 -0.633 -3.183", "H 1.373 -1.848 2.644", "H 1.174 -2.278 0.263", "H -0.540 -3.069 1.789"], "the reactants' complex": ["O 0.450 0.068 1.199", "Si 0.393 -0.700 -0.247", "O -0.677 0.015 -1.259", "O 1.827 -0.671 -0.995", "Si 3.088 0.166 -1.647", "O -0.022 -2.234 0.055", "Si -0.835 -3.347 0.958", "O 1.170 2.621 0.882", "O -2.110 0.022 2.359", "O 0.066 2.696 -1.632", "O -3.129 0.026 -0.194", "H -1.168 0.099 2.088", "H -1.626 0.032 -0.943", "H 3.650 1.093 -0.636", "H 2.621 0.939 -2.822", "H 4.115 -0.814 -2.062", "H -0.364 -4.690 0.553", "H -2.290 -3.225 0.705", "H -0.559 -3.127 2.398", "H 0.848 2.758 -0.045", "H 2.135 2.696 0.827", "H -2.294 0.827 2.866", "H -3.586 -0.816 -0.342", "H 0.692 2.750 -2.369", "H -0.246 1.763 -1.631", "H 0.737 1.027 1.168", "H -2.886 0.023 0.766"], "saddle 1": ["O 0.732 -0.604 -1.092", "Si 0.006 0.752 -0.458", "O -1.019 1.650 -1.381", "O 1.325 1.782 -0.493", "Si 1.658 3.368 -0.729", "O -0.300 0.673 1.150", "Si 0.563 0.892 2.535", "O -1.777 -0.646 -0.482", "O -1.725 -2.274 -2.694", "O 1.015 -2.727 0.703", "O -1.557 -2.428 1.594", "H 1.629 -0.430 -1.418", "H -1.916 1.297 -1.469", "H 3.047 3.618 -0.274", "H 1.549 3.725 -2.166", "H 0.731 4.230 0.048", "H 0.898 2.325 2.723", "H 1.817 0.100 2.495", "H -0.281 0.430 3.661", "H -1.754 -1.255 0.297", "H -1.784 -1.232 -1.277", "H -0.907 -2.097 -3.185", "H -2.435 -2.114 -3.337", "H 1.702 -2.454 1.330", "H 0.963 -1.991 0.051", "H -0.600 -2.589 1.404", "H -1.577 -2.002 2.464"], "intermediate 1": ["O 0.791 -0.484 -0.861", "Si -0.137 0.722 -0.152", "O -1.255 1.562 -1.052", "O -0.202 0.753 1.506", "Si 0.652 1.603 2.630", "O 1.066 1.929 -0.303", "Si 1.198 3.431 -0.929", "O -1.520 -0.671 0.031", "O -1.886 -2.395 -1.990", "O 0.458 -3.179 -0.734", "O -0.830 -2.683 1.652", "H 1.658 -0.161 -1.148", "H -2.141 1.181 -1.112", "H 0.126 1.200 3.956", "H 2.099 1.282 2.569", "H 0.467 3.065 2.465", "H 0.174 4.356 -0.377", "H 1.069 3.423 -2.410", "H 2.542 3.957 -0.578", "H -1.303 -1.344 0.738", "H -1.709 -1.216 -0.786", "H -1.732 -2.058 -2.886", "H -1.059 -2.870 -1.748", "H 1.243 -3.691 -0.979", "H 0.713 -2.224 -0.800", "H -0.220 -2.441 2.365", "H -0.260 -3.047 0.935"], "saddle 2": ["O 1.241 -1.015 0.406", "Si -0.141 -0.076 0.736", "O -1.046 0.517 -0.571", "O -0.559 0.145 2.348", "Si -0.057 1.256 3.453", "O 0.822 1.390 0.731", "Si 0.759 2.863 0.043", "O -1.155 -1.554 0.692", "O -1.080 -3.118 -1.286", "O 1.019 -2.173 -2.010", "O 0.260 0.179 -3.016", "H 2.041 -0.466 0.402", "H -1.826 -0.023 -0.771", "H -0.735 0.912 4.729", "H 1.409 1.202 3.678", "H -0.444 2.640 3.084", "H -0.564 3.523 0.217", "H 1.054 2.818 -1.415", "H 1.785 3.723 0.689", "H -1.129 -2.057 1.518", "H -1.191 -2.498 -0.452", "H -1.808 -2.914 -1.896", "H -0.056 -2.704 -1.740", "H 1.262 -1.802 -1.113", "H 0.781 -1.354 -2.535", "H -0.237 0.416 -2.198", "H -0.404 0.167 -3.723"], "intermediate 2": ["O -1.651 -1.557 -1.372", "Si -0.623 -0.393 -0.557", "O -1.238 -0.770 0.980", "O -1.298 0.844 -1.464", "Si -2.422 1.012 -2.647", "O 0.404 0.863 0.237", "Si 0.404 2.468 -0.150", "O 0.085 -1.050 3.314", "O 1.983 0.084 2.008", "O 2.957 -1.733 0.472", "O 0.811 -1.149 -1.066", "H -1.537 -2.481 -1.109", "H -1.938 -1.438 0.941", "H -3.767 0.577 -2.197", "H -2.050 0.261 -3.872", "H -2.480 2.457 -2.980", "H 1.431 3.079 0.737", "H 0.812 2.733 -1.551", "H -0.885 3.143 0.133", "H -0.317 -0.500 4.004", "H -0.493 -0.942 2.512", "H 1.339 -0.374 2.656", "H 1.334 0.460 1.262", "H 2.493 -0.652 1.516", "H 3.778 -1.486 0.018", "H 0.644 -1.903 -1.649", "H 2.225 -1.551 -0.176"], "saddle 3": ["O -1.301 0.192 -0.876", "Si 0.345 0.555 -0.800", "O 0.877 2.112 -1.086", "O 0.616 0.002 -2.412", "Si -0.311 -0.577 -3.622", "O 0.064 1.136 0.970", "Si 0.482 2.600 1.647", "O -1.909 -2.159 0.564", "O 1.401 -0.580 -0.139", "O -0.712 -0.641 2.418", "O 1.775 -1.541 2.380", "H -1.833 0.630 -0.196", "H 1.157 2.267 -1.999", "H -0.995 -1.844 -3.247", "H -1.349 0.398 -4.054", "H 0.571 -0.857 -4.785", "H -0.289 3.715 1.057", "H 1.935 2.860 1.534", "H 0.128 2.479 3.084", "H -1.781 -1.473 -0.128", "H -2.868 -2.289 0.619", "H 1.743 -1.226 1.441", "H 1.770 -1.163 -0.819", "H -0.355 0.271 1.706", "H -1.238 -1.257 1.830", "H 1.925 -2.497 2.326", "H 0.156 -1.111 2.585"], "intermediate 3": ["O -1.671 -1.632 -1.438", "Si -0.645 -0.524 -0.618", "O -1.197 -0.840 0.935", "O -1.240 0.783 -1.450", "Si -2.374 1.080 -2.607", "O 0.453 0.833 0.230", "Si 0.340 2.478 -0.119", "O -0.004 -0.947 3.409", "O 2.081 0.149 2.035", "O 3.023 -1.846 0.437", "O 0.815 -1.208 -1.083", "H -1.594 -2.564 -1.191", "H -1.911 -1.495 0.953", "H -3.725 0.680 -2.146", "H -2.049 0.371 -3.868", "H -2.355 2.542 -2.851", "H 1.336 3.097 0.789", "H 0.721 2.763 -1.517", "H -0.999 3.010 0.202", "H -0.449 -0.328 4.006", "H -0.494 -0.880 2.554", "H 1.454 -0.267 2.676", "H 1.134 0.551 0.971", "H 2.549 -0.601 1.590", "H 3.825 -1.614 -0.056", "H 0.699 -1.967 -1.675", "H 2.274 -1.624 -0.167"], "saddle 4": ["O -1.677 -1.807 -1.551", "Si -0.685 -0.705 -0.762", "O -1.101 -0.930 0.827", "O -1.235 0.654 -1.487", "Si -2.385 1.113 -2.578", "O 0.594 0.906 0.216", "Si 0.261 2.522 0.008", "O -0.011 -0.679 3.366", "O 2.280 0.166 2.085", "O 2.869 -2.031 0.545", "O 0.832 -1.233 -1.179", "H -1.579 -2.745 -1.335", "H -1.819 -1.571 0.947", "H -3.733 0.712 -2.111", "H -2.115 0.503 -3.901", "H -2.312 2.588 -2.684", "H 1.179 3.267 0.909", "H 0.515 2.942 -1.387", "H -1.135 2.839 0.386", "H -0.464 0.037 3.835", "H -0.438 -0.715 2.479", "H 1.573 -0.149 2.696", "H 1.266 0.645 0.923", "H 2.613 -0.649 1.639", "H 3.705 -1.985 0.057", "H 0.820 -1.939 -1.844", "H 2.180 -1.757 -0.102"], "the products' complex": ["O -0.542 -1.467 -0.683", "Si -0.946 0.012 -1.222", "O -0.524 -0.019 -2.802", "O -2.533 0.326 -1.073", "Si -3.911 0.235 -0.177", "O 2.438 0.731 -0.437", "Si 3.237 0.500 -1.872", "O -0.790 1.083 2.346", "O 2.609 -1.105 1.449", "O -0.188 1.203 -0.385", "O -0.049 -1.498 1.976", "H -0.395 -1.574 0.292", "H -0.746 0.740 -3.361", "H -4.134 -1.164 0.262", "H -3.796 1.111 1.014", "H -5.037 0.684 -1.026", "H 2.942 -0.841 -2.435", "H 4.704 0.629 -1.686", "H 2.751 1.553 -2.792", "H -1.732 1.273 2.477", "H -0.400 -0.616 2.265", "H 3.057 -0.790 2.248", "H 2.540 0.045 0.292", "H -0.623 1.273 1.395", "H 0.805 1.131 -0.373", "H 1.680 -1.296 1.727", "H -0.415 -2.158 2.584"], "saddle 5": ["O 0.110 -1.829 1.013", "Si 0.429 -0.168 1.207", "O 0.810 0.495 2.705", "O 2.120 -0.453 0.886", "Si 3.241 0.455 0.130", "O 0.296 0.852 -0.144", "Si -0.390 2.334 -0.374", "O 0.305 -0.717 -2.510", "O -1.340 0.093 1.487", "O -1.412 -2.257 -1.171", "O -2.945 -0.580 -0.358", "H 0.934 -2.324 0.885", "H 0.047 0.841 3.188", "H 4.588 -0.046 0.513", "H 3.161 1.892 0.512", "H 3.137 0.375 -1.352", "H -1.798 2.217 -0.822", "H 0.389 3.020 -1.432", "H -0.335 3.133 0.874", "H -0.033 -0.168 -3.234", "H 0.405 -0.104 -1.749", "H -2.346 -0.252 0.430", "H -1.679 -0.348 2.280", "H -0.845 -2.285 -0.350", "H -0.833 -1.762 -1.822", "H -3.747 -0.968 0.030", "H -2.267 -1.446 -0.822"]}, "run_times": ["search by a learned potential (OrbMol-v2) plus a model of solvation (27 atoms): 935 s on 32 vCPUs (AMD EPYC).", "convergence of saddles, with the descents to their ends, by B3LYP-D4 in C-PCM water, in PySCF, 8 runs (27 atoms): 580 to 1,204 s each on 8 vCPUs (AMD EPYC).", "relaxation of the lowest candidates by B3LYP-D4 in C-PCM water, in PySCF, 6 runs (27 atoms): 112 to 631 s each on 8 vCPUs (AMD EPYC).", "vibrations by B3LYP-D4 in C-PCM water, in PySCF, 11 runs (15 to 27 atoms): 145 to 1,226 s each on 16 vCPUs (AMD EPYC, Intel Xeon).", "search by a learned potential (OrbMol-v2) plus a model of solvation, 3 runs (12 to 15 atoms): 74 to 287 s each on 16 vCPUs (AMD EPYC).", "relaxation of the lowest candidates by B3LYP-D4 in C-PCM water, in PySCF, 5 runs (3 to 15 atoms): 17 to 315 s each on 4 vCPUs (AMD EPYC, Intel Xeon).", "vibrations by B3LYP-D4 in C-PCM water, in PySCF, 4 runs (3 to 12 atoms): 7 to 235 s each on 4 vCPUs (AMD EPYC, Intel Xeon).", "search by a learned potential (OrbMol-v2) plus a model of solvation, 2 runs (3 to 6 atoms): 10 to 18 s each on 4 vCPUs (AMD EPYC).", "def2-TZVPD single points in PySCF, in four functionals in SMD water, and in ωB97M-V also in C-PCM and a vacuum, 15 runs (3 to 27 atoms): 18 to 1,123 s each on 4 vCPUs (AMD EPYC)."]}